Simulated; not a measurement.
{"formula": "NiZr6Cl15", "space_group": "Im-3m", "property": "relaxed structure and formation energy", "method": {"name": "r²SCAN", "program": "dft", "known_error": "On oxides and halides in our tests, it missed measured formation enthalpies by 0.07 eV per atom and volumes by 1% on average. Its competing phases and elements may have used any of our builds. Put on one zero, their energies agreed within 0.13 meV per atom in nine of ten, but about one magnetic run in fifty ended in another state."}, "notes": ["A learned potential took the relaxation's first steps, and DFT finished it. No distortion of lower symmetry was looked for, except any that an order of spins or orbitals brings, so the crystal may be unstable against one.", "The hull is built from a list of measured and predicted phases of these elements, in the same method. Most of those were relaxed by a learned potential and then loosely by DFT, which in a few left the potential's cell as it was.", "In our tests the cohesive energies of 22 transition metals missed by 0.4 eV per atom on average, and a compound carries its elements' errors in proportion.", "The states at the Fermi level are averaged over about 0.1 eV.", "A label such as Cl1 counts that element's sites, in the structure's order.", "Our list of phases has no other structure of this formula, so none was compared.", "Without a U, r²SCAN can turn an insulating oxide or halide with moments into a metal.", "r²SCAN can give a metal moments that are too large, or that the real one lacks, and can choose the wrong order."], "caution": "Some of these results are doubtful; see the notes after them.", "structure": {"cell": {"a": 10.272}, "sites": [["Ni", "2a", 0, 0, 0], ["Zr", "12e", 0.2416, 0, 0], ["Cl", "6b", 0, 0.5, 0.5], ["Cl", "24h", 0, 0.2476, 0.2476]], "relaxed_in": "r²SCAN", "before_relaxation": {"source": "a calculated one from the Materials Project", "space_group": "Im-3m", "cell": {"a": 10.265}, "sites": [["Ni", "2a", 0, 0, 0], ["Zr", "12e", 0.2417, 0, 0], ["Cl", "6b", 0, 0.5, 0.5], ["Cl", "24h", 0, 0.2477, 0.2477]]}}, "values": {"formation_energy_eV_per_atom": -1.966, "energy_above_hull_meV_per_atom": 0, "cohesive_energy_eV_per_atom": 4.61, "band_gap_eV": 0.0, "states_at_fermi_level_per_eV_per_atom": 0.42, "unenhanced_sommerfeld_coefficient_mJ_per_K2_per_mol_of_atoms": 0.99, "density_g_per_cm3": 3.49, "volume_Å3_per_atom": 24.63, "magnetic_order": "ferromagnetic", "kind_of_order_is_decided_in_this_method": false, "net_moment_μB_per_formula_unit": 1.0, "dimensions_of_bonding": 3, "is_polar": false, "nearest_neighbours_Å": {"Ni–Zr": 2.48, "Zr–Cl": 2.54}, "neighbours": {"Ni": "6 Zr at 2.48 Å [octahedron]", "Zr": "1 Ni at 2.48 Å and 5 Cl (4 at 2.54 and 1 at 2.65 Å)", "Cl1": "2 Zr at 2.65 Å (180° apart)", "Cl2": "2 Zr at 2.54 Å (87° apart)"}, "shortest_distances_of_other_pairs_Å": {"Zr–Zr": 3.51}, "lowest_mixture_of_other_formulas": [{"formula": "ZrCl3", "space_group": "P6_3/mcm", "share_of_atoms": 0.667, "formation_energy_eV_per_atom": -2.055, "structure_is_by_analogy": true}, {"formula": "ZrCl2", "space_group": "R3m", "share_of_atoms": 0.273, "formation_energy_eV_per_atom": -1.962, "structure_is_from": "the Materials Project"}, {"formula": "ZrNi3", "space_group": "P6_3/mmc", "share_of_atoms": 0.061, "formation_energy_eV_per_atom": -0.441, "structure_is_from": "the Materials Project"}], "energy_above_that_mixture_meV_per_atom": -34}, "notes_on_the_results": {"notes": ["Another state ties with parallel spins, which are shown by convention.", "Through its 5 Cl, Zr shares corners with 5 Zr (Zr–Cl–Zr 87 to 180°). That count leaves out Ni.", "The formation energy is relative to ferromagnetic fcc Ni, ω-Zr (lower in r²SCAN than its usual form) and Cl₂ molecules.", "The relaxed crystal is itself among the listed phases, one from the Materials Project, and the Materials Project or the COD lists a sample in its space group.", "The magnetic order is undecided, since the lowest states are too close to rank with confidence.", "Its Fermi level lies about 0.2 eV above a gap of about 0.9 eV, with 1 electron between them for every 22 atoms."]}, "run_times": {"relaxation_and_ground_state": ["r²SCAN single point, 9 runs (22 atoms): from 14 s (4×4×4 k-mesh, light settings) to 34 s (32 k-points, spin-polarised, light settings) on 4 vCPUs (AMD EPYC), summing to 3.4 min.", "r²SCAN single point, 12 runs (spin-polarised): from 9 s (22 atoms, 4×4×4 k-mesh, light settings) to 34 s (44 atoms, 32 k-points, light settings) on 16 vCPUs, summing to 3.5 min.", "r²SCAN relaxation (22 atoms, 5×5×5 k-mesh, spin-polarised, 5 steps): 18 s on 16 vCPUs (AMD EPYC).", "r²SCAN single point, 2 runs (22 atoms, 4×4×4 k-mesh, spin-polarised, light settings): 31 to 32 s each on 4 vCPUs (AMD EPYC).", "r²SCAN single point, 3 runs (spin-polarised, light settings): from 11 s (44 atoms, 32 k-points) to 16 s (22 atoms, 4×4×4 k-mesh) on 16 vCPUs (AMD EPYC), summing to 41 s.", "r²SCAN single point with band energies, 2 runs (22 atoms, 6×6×6 k-mesh, spin-polarised): 13 s (bands at 2 k-points) and 21 s (bands at 29 k-points) on 16 vCPUs (AMD EPYC).", "Together these used 99 vCPU-minutes."]}}